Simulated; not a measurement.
{"formula": "Rb2HfBrCl5", "space_group": "I4mm", "property": "Bader charges", "method": {"name": "r²SCAN+rVV10, with Bader's analysis of the density", "program": "our DFT code", "known_error": "In our tests on over 100 crystals, our DFT code's and VASP's mean charges of an element differed by 0.01 e in the median, and by about 0.3 e at most, in perchlorates, where our DFT code's match a calculation with all the electrons."}, "notes": ["A Bader charge is not an oxidation state: in a salt it's usually smaller, and in an alloy it also counts how the atoms share the space.", "Our own script averages the atoms' charges, and gives any maximum of the density on a bond between two like atoms of a non-metal or metalloid to those atoms.", "The values leave out spin–orbit coupling.", "The remaining notes are on the crystal's structure and ground state.", "The gap of a halide in r²SCAN+rVV10 is typically 25 to 35% too narrow, by our tests.", "With spin–orbit coupling a gap in r²SCAN+rVV10 is usually too narrow, so it needn't be nearer the real one than the gap without."], "structure": {"cell": {"a": 7.145, "c": 10.189}, "sites": [["Rb", "4b", 0, 0.5, 0], ["Hf", "2a", 0, 0, 0.2483], ["Br", "2a", 0, 0, 0.5051], ["Cl", "2a", 0, 0, 0.0083], ["Cl", "8c", 0.242, 0.242, 0.2512]], "relaxed_in": "r²SCAN+rVV10", "starting_structure": "a calculated one from the Alexandria database"}, "values": {"mean_charges_e": {"Rb": 0.88, "Hf": 2.46, "Br": -0.67, "Cl": -0.71}, "mean_basin_volumes_Å3": {"Rb": 27.9, "Hf": 11.4, "Br": 35.4, "Cl": 31.5}}, "ground_state": {"method": "r²SCAN+rVV10", "program": "our DFT code", "energy_above_hull_meV_per_atom": 3, "magnetic_order": "none"}, "run_times": {"this_property": ["Our DFT code, r²SCAN+rVV10 single point with Bader charges (9 atoms, 144 k-points): 28 s on 4 vCPUs (Intel Xeon)."]}}